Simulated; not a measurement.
{"formula": "KTlBe2F8", "space_group": "C2/m", "property": "spin–orbit splittings at the band edges", "method": {"name": "r²SCAN with spin–orbit coupling", "program": "dft", "known_error": "In our tests on 11 semiconductors with no atom heavier than tellurium, r²SCAN's split-off energies were typically 5% under the measured ones (in Carrier and Wei, arXiv:cond-mat/0403409), while its gaps are usually too narrow, and its spin splittings have had only one test against measurement (Sakano et al., arXiv:1205.3005)."}, "notes": ["The bands, and so the gap, were made self-consistent with spin–orbit coupling, with no atom moved.", "The crystal has an inversion, which with time reversal keeps every level twofold, so no band's spins are split.", "Coordinates of k are in the reciprocal axes of the conventional cell.", "The remaining notes are on the crystal's structure and ground state.", "The gap of a halide in r²SCAN is typically 25 to 35% too narrow, by our tests."], "structure": {"cell": {"a": 8.055, "b": 5.414, "c": 8.068, "beta": 94.12}, "sites": [["K", "2a", 0, 0, 0], ["Tl", "2c", 0, 0, 0.5], ["Be", "4i", 0.3815, 0, 0.7195], ["F", "4i", 0.267, 0, 0.5512], ["F", "4i", 0.3004, 0, 0.8773], ["F", "8j", 0.006, 0.2632, 0.2967]], "relaxed_in": "r²SCAN", "starting_structure": "a calculated one from the Alexandria database"}, "values": {"r²SCAN_gap_without_the_coupling_eV": 3.69, "r²SCAN_gap_with_the_coupling_eV": 3.7, "valence_top_at": "zone-boundary point k = (0, 0, 0.5)", "conduction_bottom_at": "Γ", "valence_spin_splitting_meV": 0, "valence_spin_splitting_coefficient_α_eV_Å": 0, "conduction_spin_splitting_meV": 0, "conduction_spin_splitting_coefficient_α_eV_Å": 0}, "ground_state": {"method": "r²SCAN", "program": "dft", "energy_above_hull_meV_per_atom": 47, "magnetic_order": "none"}, "notes_on_the_results": {"notes": ["Without the coupling, neither edge is a threefold level that lies clear of the other bands, so no split-off energy is given."]}, "run_times": {"this_property": ["r²SCAN+SOC single point with band energies (12 atoms, 63 k-points, with a search for the band edges over many further k-points): 14 s on 16 vCPUs (Intel Xeon)."]}}